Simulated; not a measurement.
{"formula": "Na2LiAcBr6", "space_group": "R3", "property": "spin–orbit splittings at the band edges", "method": {"name": "r²SCAN with spin–orbit coupling", "program": "dft", "known_error": "In our tests on 11 semiconductors with no atom heavier than tellurium, r²SCAN's split-off energies were typically 5% under the measured ones (in Carrier and Wei, arXiv:cond-mat/0403409), while its gaps are usually too narrow, and its spin splittings have had only one test against measurement (Sakano et al., arXiv:1205.3005)."}, "notes": ["The bands, and so the gap, were made self-consistent with spin–orbit coupling, with no atom moved.", "The remaining notes are on the crystal's structure and ground state.", "The gap of a halide in r²SCAN+rVV10 is typically 25 to 35% too narrow, by our tests.", "With spin–orbit coupling a gap in r²SCAN+rVV10 is usually too narrow, so it needn't be nearer the real one than the gap without."], "caution": "Some of these results are doubtful; see the notes after them.", "values": {"r²SCAN_gap_without_the_coupling_eV": 5.32, "r²SCAN_gap_with_the_coupling_eV": 5.17, "valence_top_at": "Γ", "conduction_bottom_at": "Γ", "valence_spin_splitting_meV": 0, "valence_spin_splitting_coefficient_α_eV_Å": "under 0.05", "conduction_spin_splitting_meV": 0, "conduction_spin_splitting_coefficient_α_eV_Å": "under 0.05"}, "structure": {"cell": {"a": 7.334, "c": 19.851}, "sites": [["Na", "3a", 0, 0, 0], ["Na", "3a", 0, 0, 0.4973], ["Li", "3a", 0, 0, 0.6965], ["Ac", "3a", 0, 0, 0.196], ["Br", "9b", 0.0224, 0.6835, 0.7633], ["Br", "9b", 0.0343, 0.3748, 0.2691]], "relaxed_in": "r²SCAN+rVV10", "starting_structure": "a calculated one from the Alexandria database"}, "ground_state": {"method": "r²SCAN+rVV10", "program": "dft", "energy_above_hull_meV_per_atom": 83, "magnetic_order": "none"}, "notes_on_the_results": {"notes": ["Without the coupling, the valence edge at Γ has three levels within 59 meV. With it, the second pair of levels there lies 43 meV lower than the first, and the third 232 meV lower. The closest fit to one threefold level has a split-off energy of 206 meV. That doesn't count as a value, since without the coupling another level lies only 123 meV beyond them, and may be among those pairs.", "Without the coupling, the conduction edge isn't a threefold level that lies clear of the other bands, so it gets no split-off energy.", "Spins at the valence edge: the band's two branches lie within 1 meV of each other. Near Γ they have no splitting that is linear in k, or one with a coefficient under 0.05 eV Å. The fit gives about 0.034, which is too small to be resolved here.", "Spins at the conduction edge: the band's two branches lie within 1 meV of each other. Near Γ they have no splitting that is linear in k, or one with a coefficient under 0.05 eV Å. The fit gives about 0.046, which is too small to be resolved here."]}, "run_times": {"this_property": ["r²SCAN single point, 2 runs (10 atoms): 10 s (3×3×3 k-mesh) and 36 s (5×5×5 k-mesh) on 4 vCPUs (Intel Xeon).", "r²SCAN single point with band energies, 2 runs (10 atoms, 3×3×3 k-mesh): 10 s (bands at 3 k-points) and 27 s (bands at 40 k-points) on 4 vCPUs (Intel Xeon).", "r²SCAN+SOC single point with band energies (10 atoms, 3×3×3 k-mesh, with a search for the band edges over many further k-points): 2.5 min on 16 vCPUs (Intel Xeon).", "Together these used 45 vCPU-minutes."]}}